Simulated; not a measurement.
{"formula": "Mn2Pt3Zn", "space_group": "P4/mmm", "property": "Bader charges", "method": {"name": "r²SCAN, with Bader's analysis of the density", "program": "our DFT code", "known_error": "In our tests on over 100 crystals, our DFT code's and VASP's mean charges of an element differed by 0.01 e in the median, and by about 0.3 e at most, in perchlorates, where our DFT code's match a calculation with all the electrons."}, "notes": ["Sites are numbered by element in the order of the structure's list, and are given only where an element's atoms differ by 0.05 e or more.", "A Bader charge is not an oxidation state: in a salt it's usually smaller, and in an alloy it also counts how the atoms share the space.", "Our own script averages the atoms' charges, and gives any maximum of the density on a bond between two like atoms of a non-metal or metalloid to those atoms.", "Electrons between the atoms, as in an electride, count as an atom's unless the density has a maximum there.", "The values leave out spin–orbit coupling.", "The remaining notes are on the crystal's structure and ground state.", "r²SCAN can give a metal moments that are too large, or that the real one lacks, and can choose the wrong order.", "r²SCAN's large moments on Mn made several metals' volumes over 5% too large in our tests."], "values": {"mean_charges_e": {"Mn": 0.97, "Pt": -0.86, "Zn": 0.63}, "charges_of_unlike_sites_e": {"Pt1": -0.95, "Pt2": -0.81}, "mean_basin_volumes_Å3": {"Mn": 10.2, "Pt": 18.8, "Zn": 10.2}}, "structure": {"cell": {"a": 2.846, "c": 10.749}, "sites": [["Mn", "2g", 0, 0, 0.1702], ["Pt", "1c", 0.5, 0.5, 0], ["Pt", "2h", 0.5, 0.5, 0.3379], ["Zn", "1b", 0, 0, 0.5]], "relaxed_in": "r²SCAN", "starting_structure": "a calculated one from the Alexandria database"}, "ground_state": {"method": "r²SCAN", "program": "our DFT code", "energy_above_hull_meV_per_atom": 0, "magnetic_order": "antiferromagnetic"}, "run_times": {"this_property": ["Our DFT code, r²SCAN single point with Bader charges (12 atoms, 486 k-points, spin-polarised): 18 s on 16 vCPUs (AMD EPYC)."]}}